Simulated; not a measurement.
{"formula": "ZnTe", "space_group": "F-43m", "property": "point defect", "of": {"defect": "interstitial H"}, "method": {"name": "r²SCAN+rVV10 supercell at one k-point, searched from several starting structures in PBEsol, corrected for its size, and set against HSE06's band edges, with the energies of the states that are stable or nearly so from a larger supercell of 128 atoms", "program": "VASP 6.6.1, with our DFT code for the band edges and the permittivity, and pydefect 0.10.1 for the correction", "known_error": "Hydrogen's levels were 0.07 eV from measured ones on average in eight semiconductors; formation energies were 0.5 eV off for Schottky and Frenkel pairs, nearly all in halides, and a like calculation of neutral oxygen vacancies was 0.8 eV off; those tests had no larger supercell."}, "notes": ["Charges from +1 to −3 were calculated, in a supercell of 54 atoms whose images lie 12.9 Å apart. There, at one mean-value k-point, away from Γ, VASP relaxed 17 defect structures with PBEsol, and then, with r²SCAN+rVV10, the best at each charge that the defect held. A relaxation stops, often at its first step in the second functional, once it is predicted to gain under 4 meV more in the first or 8 meV in the second, and that gain is counted. One that runs out of steps may have up to 50 meV left. The size correction (after Kumagai and Oba) uses a static permittivity of 10.3.", "H₂ is taken as no richer than at 1000 K and 1 bar, and all else is at 0 K.", "Only the nearest neighbours are listed, so longer bonds may be left out.", "The remaining notes are on the crystal's structure and ground state.", "The gap in r²SCAN+rVV10 is typically 20 to 30% too narrow, by our tests.", "With spin–orbit coupling a gap in r²SCAN+rVV10 is usually too narrow, so it needn't be nearer the real one than the gap without."], "caution": "Some of these results are doubtful; see the notes after them.", "values": {"host_band_gap_eV": 2.32, "stable_charges": [1, -1], "transition_levels": [{"charges": "+1/-1", "above_valence_band_eV": 1.02, "below_conduction_band_eV": 1.3}], "formation_energy_with_fermi_level_at_valence_band_top_eV": {"+1": 1.29, "-1": 3.33}, "formation_energy_with_fermi_level_in_mid_gap_eV": 2.17, "growth_for_these_energies": {"favours_the_defect": "most", "chemical_potentials_from_elements_at_0_K_eV": {"H": -0.71}, "in_equilibrium_with": ["H₂ gas at 1000 K and 1 bar"]}}, "structure": {"cell": {"a": 6.082}, "sites": [["Zn", "4a", 0, 0, 0], ["Te", "4c", 0.25, 0.25, 0.25]], "relaxed_in": "r²SCAN+rVV10", "starting_structure": "a measured one from the Crystallography Open Database"}, "ground_state": {"method": "r²SCAN+rVV10", "program": "our DFT code", "energy_above_hull_meV_per_atom": 0, "magnetic_order": "none"}, "notes_on_the_results": {"notes": ["Aligned by the mean electrostatic potential, HSE06's valence-band top lies 0.26 eV below r²SCAN+rVV10's, and its conduction-band bottom 0.22 eV above r²SCAN+rVV10's, whose gap is 1.84 eV with the supercell's settings. These values leave out spin–orbit coupling, which narrows the ground state's gap by 0.28 eV. Unless it is said below, a deep level stays put while those edges move, so its depth changes by that edge's shift.", "With r²SCAN+rVV10, VASP also relaxed the states that are stable or nearly so in a larger supercell, of 128 atoms whose images lie 17.2 Å apart, and corrected them likewise. That changed their energies by +0.02 eV at +1, 0.00 eV at 0, +0.04 eV at 0 with the hole trapped, +0.04 eV at 0 with the hole trapped in another way and 0.00 eV at −1. The results include those changes, while the structures, the relaxation that follows a capture and any other state's energy are the first cell's. Counting from the valence-band top, the first cell alone gave (+1/−1) at 1.03 eV.", "The level (+1/−1) takes more than one electron at once (negative U), and there the charge 0 lies 0.34 eV higher with its hole self-trapped (and its self-interaction taken out).", "At a charge of +1, it has 1 Te at 1.70 Å and 1 Zn at 1.97 Å. At a charge of −1, it has 2 Zn at 1.66 to 1.75 Å, and 2 Zn atoms have moved 0.8 to 0.9 Å towards it.", "The following capture's numbers are only for information, and aren't settled, since one of its two states is never stable. At a charge of 0 the defect can capture an electron from the conduction-band bottom, which frees 1.64 eV. The atoms then move, by 10.2 amu^½ Å in mass-weighted distance, and give 0.80 eV to phonons, so the emission peaks at 0.85 eV. Of that relaxation, 0.08 eV is the correction for the cell's size, mostly for the ions' polarisation beyond it. The motion and its forces are only those within the cell. By the forces that set off that motion, the phonons' mean energy is 25 meV, and so the Huang–Rhys factor is 32. That makes the band 0.33 eV wide at half its height in the cold, and 0.50 eV at 300 K. The two states' parabolas cross 0.22 eV up, which is the classical barrier to capture without light. Any error in HSE06's gap passes into these energies. This capture is at the level (0/−1), 0.68 eV above the valence-band top and 1.64 eV below the conduction-band bottom. That isn't among the levels above, since the state at a charge of 0 misses being stable by 0.34 eV where it comes nearest. In that state the hole traps itself. 27% of its orbital is on one H, with 16% on one Zn and 32% in all on three Te nearby. The H's 2 bonds to Zn, of 1.66 to 1.75 Å, lengthen by between 0.00 and 1.19 Å. The H moves 0.65 Å relative to those neighbours.", "With the Fermi level at the valence-band top, the formation energy is 2.66 eV at a charge of 0 and 6.69 eV at −2. By these runs those charges are never stable, and in a larger cell the defect may not keep −2."]}, "run_times": {"this_property": ["Our DFT code, r²SCAN single point, 2 runs (2 atoms): 4 s (6×6×6 k-mesh) and 5 s (9×9×9 k-mesh) on 4 vCPUs (AMD EPYC).", "Our DFT code, r²SCAN single point with band energies, 3 runs (2 atoms): from 3 s (6×6×6 k-mesh, bands at 9 k-points) to 4 s (6×6×6 k-mesh, bands at 45 k-points) on 4 vCPUs (AMD EPYC), summing to 10 s.", "Our DFT code, HSE06 single point with band energies (2 atoms, 6×6×6 k-mesh, bands at 3 k-points): 14 s on 16 vCPUs (AMD EPYC).", "Our DFT code, r²SCAN DFPT Γ-point phonons, permittivity and Born charges with their ground state (2 atoms, 7×7×7 k-mesh, 7×7×7 k-mesh for the density and further k-points of its own for the field's response): 13 s on 4 vCPUs (AMD EPYC).", "pydefect, finite-size charge corrections, 29 runs: 2 to 4 s each on 4 vCPUs, summing to 78 s.", "Its runs, timed or not, include those on the perfect crystal, and any on an element, but not those behind its hull of competing phases."]}}